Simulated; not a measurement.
{"subject": "Diffusion of one Re adatom on Co(0001)", "series": ["Adatoms on Co(0001), in which the adatom changes", "Re adatoms on metals' close-packed faces, in which the substrate's metal changes"], "substrate": "The cell has Co₆₄ and one adatom, in 10.06 × 10.06 Å at 60°, and is 22.0 Å high. It was cut from the hcp crystal (a = 2.516 Å in RPBE, and r²SCAN+rVV10's c/a of 1.626), with close-packed rows along x, and its lowest 32 atoms are held. In RPBE the slab's moments of over 0.3 μB are all parallel. The clean slab was relaxed in each semilocal method, also from one random shake, which found nothing lower by over 0.02 eV. No other reconstruction was tried, whatever the real face does.", "method": {"RPBE": "Plane-wave PAW in the DFT code, with a cutoff of 420 eV (the middle of a smooth one), 3 × 3 k-points centred on Γ, Gaussian smearing of 0.15 eV extrapolated to zero, and a dipole correction. Spin is collinear, with a free moment. Each site and saddle is converged to 0.03 eV/Å on DFT's own forces, and each saddle's DFT curvature along its path is negative or nearly zero, unless a doubt says otherwise. Forces had an SCF tolerance of 1e-6 eV an atom, which is looser than the default. Each energy had the default, and the program's search for lower electronic states. In a magnetic slab that search keeps the order of the slab's moments.", "r²SCAN+rVV10": "Converged in the same way at its own lattice constant (-2.1%), with a cutoff of 510 eV. Its points began at RPBE's, and it had no search of its own for other sites or paths.", "search": "The learned potential PET-OMat-S v1.0.0, corrected to this case's 14 RPBE points, proposed the structures. From 6 unlike places it found 2 sites and traced 2 paths between sites, and 4 exchanges with one surface atom, of which DFT followed the lowest if it came within about 0.6 eV of the hops. Every energy here is DFT's, but which sites a saddle joins, and the stability of each point in other directions, rest on that corrected potential. An exchange that DFT didn't follow can still end far below the adatom's lowest site.", "left_out": "The energies have no zero-point or thermal part, and no spin–orbit coupling. The cell is neutral, and the surface has no defects but those named."}, "known_errors": ["Against 87 measured barriers on flat faces, mostly of metals, r²SCAN+rVV10's median error is 26% (0.08 eV), more often too high than too low, which misses our mark of 20%. Between cases that share an adatom or a substrate and differ by over 0.1 eV, it has the right order in 169 of 186 pairs, with a mean error of 47% of the mean difference. The measurements have errors too, and those of different laboratories sometimes differ severalfold. On the 67 that all three have, the median errors are 25% in r²SCAN+rVV10, 26% in PBEsol and 19% in RPBE.", "Against 26 measured adsorption energies of metal atoms, nearly all on metals, r²SCAN+rVV10's median error is 26% (0.53 eV; always guessing the measured median gives 15%), and it binds too strongly in 21. That misses our mark of 10%.", "A harder search from other starts, begun on another potential, was made for 24 random cases of this sort. It changed none of 31 barriers by over 0.03 eV, and 2 more had a value in only one of the searches. Rearranged structures are only met by chance, and it met one over 0.1 eV below the usual search's lowest in 1 of those cases. In one its lowest site was 1.6 eV (20%) higher.", "In 15 random cases on flat metals, two more layers with a finer k-mesh and more vacuum changed barriers by a mean of 0.01 eV (2% of their mean size) and at most 0.03 eV, and adsorption energies by a mean of 0.04 eV (1% or less of their mean size) and at most 0.14 eV. In 1 case the larger cell gave no barrier. In one more the two cells' lowest sites were unlike structures, 2.8 eV apart.", "In 11 random cases on flat metals, a wider cell changed barriers by a mean of 0.01 eV (3% of their mean size) and at most 0.07 eV, and adsorption energies by a mean of 0.04 eV (1% of their mean size) and at most 0.11 eV. In one more the two cells' lowest sites were unlike structures, 1.1 eV apart."], "meanings": "An adsorption energy is from the clean slab and the free atom, and is negative where the atom binds. A barrier for hopping is the highest saddle on the lowest route that was found from the adatom's lowest site to a copy of it, less that site's energy. A structure counts as rearranged, and not as a site, if an atom of the slab has left its place, or if the adatom lies over 2 Å below where it would touch the slab from above (by covalent radii).", "doubts": ["Some of these results are doubtful; see the notes after them."], "energies_eV": {"barrier for hopping, in the easiest direction": {"RPBE": 0.275, "r²SCAN+rVV10": 0.146}, "adsorption energy": {"RPBE": -3.832, "r²SCAN+rVV10": -4.31}}, "rates_per_second": {"about": "At 25, 100, 250 and 400 °C, for crossing one copy of that saddle from the site that its barrier counts from, by transition-state theory with no tunnelling or recrossing. Every method takes RPBE's prefactors, which treat the adatom alone, on a held slab, as a quantum harmonic oscillator. The prefactors haven't been checked against measurements, and an error of 0.1 eV in a barrier changes a rate 49-fold at 25 °C and 5.6-fold at 400 °C.", "hopping, in the easiest direction": {"prefactor": "3.0e12, 3.0e12, 3.0e12, 3.0e12 (from vibrations of 2.6, 2.6 and 4.5 THz at the site, and 2.7 and 3.9 THz across the saddle)", "note": "The barrier is under 3 kT from 400 °C in r²SCAN+rVV10. The motion is then no longer by separate hops, and the rate is only a scale.", "RPBE": "6.8e7, 5.8e8, 6.7e9, 2.6e10", "r²SCAN+rVV10": "1.0e10, 3.2e10, 1.2e11, 2.4e11"}}, "routes_in_RPBE": {"barrier for hopping, in the easiest direction": "Routes of this height span the whole plane. On the corrected potential one of them has 2 moves, of 1.5 and 1.5 Å, and advances by (2.5, 0.0) Å."}, "sites_and_saddles_in_RPBE": {"lowest site": {"place": "an hcp hollow (above an atom of the second layer)", "nearest_neighbours_A": "3 Co at 2.23", "height_over_the_clean_slab's_outermost_atom_A": 1.65, "most_displaced_atom_of_the_slab": "Co, by 0.12 Å", "adatom's_Bader_charge_e": -0.02, "adatom's_Hirshfeld_moment_muB_along_the_top_layer's": -0.16, "change_in_the_work_function_eV": -0.58, "atoms_around_the_adatom_A": "Re 0.00 0.00 0.00; Co 1.35 -0.78 -1.60; Co 0.00 1.56 -1.60; Co -1.35 -0.78 -1.60; Co 2.51 1.45 -1.62; Co -2.51 1.45 -1.62; Co 0.00 -2.89 -1.62; Co 0.00 0.00 -3.61; Co 1.26 3.64 -1.66; Co 3.78 -0.73 -1.66; Co -1.26 3.64 -1.66; Co 2.52 -2.91 -1.66; Co -3.78 -0.73 -1.66; Co -2.52 -2.91 -1.66"}, "saddle of the hop": {"energy_over_the_lowest_site_eV": 0.275, "place": "0.4 Å from an fcc hollow (above no atom of the second layer)", "nearest_neighbours_A": "2 Co at 2.23, 1 Co at 2.39", "height_over_the_clean_slab's_outermost_atom_A": 1.7, "most_displaced_atom_of_the_slab": "Co, by 0.14 Å", "adatom's_Bader_charge_e": -0.07, "adatom's_Hirshfeld_moment_muB_along_the_top_layer's": 0.46, "change_in_the_work_function_eV": -0.54, "adatom's_rough_share_of_the_motion_along_the_path": 0.77, "atoms_around_the_adatom_A": "Re 0.00 0.00 0.00; Co -1.40 0.37 -1.70; Co 1.40 0.37 -1.70; Co 0.00 -1.79 -1.57; Co 0.00 2.48 -1.61; Co -2.52 -1.83 -1.67; Co 2.52 -1.83 -1.67; Co 0.00 1.09 -3.66; Co -2.53 2.55 -1.70; Co 2.53 2.55 -1.70; Co -1.26 -1.10 -3.67; Co 1.26 -1.10 -3.66; Co -3.79 0.36 -1.72; Co 3.79 0.36 -1.72"}, "other site 1": {"energy_over_the_lowest_site_eV": 0.257, "place": "an fcc hollow (above no atom of the second layer)", "nearest_neighbours_A": "3 Co at 2.26", "height_over_the_clean_slab's_outermost_atom_A": 1.73, "most_displaced_atom_of_the_slab": "Co, by 0.10 Å", "adatom's_Bader_charge_e": -0.05, "adatom's_Hirshfeld_moment_muB_along_the_top_layer's": 0.35, "change_in_the_work_function_eV": -0.56, "atoms_around_the_adatom_A": "Re 0.00 0.00 0.00; Co -1.32 0.76 -1.67; Co 0.00 -1.53 -1.67; Co 1.32 0.76 -1.67; Co -2.51 -1.45 -1.69; Co 0.00 2.90 -1.69; Co 2.51 -1.45 -1.69; Co -1.26 -0.73 -3.70; Co 1.26 -0.73 -3.70; Co 0.00 1.45 -3.70"}}, "clean_surface": {"work_function_eV": {"RPBE": 4.75, "r²SCAN+rVV10": 5.11}, "top_layer's_d_band_centre_from_the_Fermi_level_eV": {"RPBE": {"Co": -1.36}}, "largest_Hirshfeld_moment_of_an_atom_muB": {"RPBE": 1.77, "r²SCAN+rVV10": 1.87}}, "free_atom": {"moment_muB": {"RPBE": 5.0, "r²SCAN+rVV10": 5.0}}, "notes_on_the_results": {"doubts": ["For the other site 1, the program warned in RPBE that it couldn't confirm the electronic state as the lowest."]}, "run_times": ["r²SCAN+rVV10 relaxation of a bulk metal in the DFT code (2 atoms): 14 s on 8 vCPUs (AMD EPYC).", "r²SCAN+rVV10 relaxation of a clean slab (64 atoms): 1,000 s on 16 vCPUs (AMD EPYC).", "RPBE relaxation of a bulk metal in the DFT code (2 atoms): 13 s on 8 vCPUs (AMD EPYC).", "RPBE relaxation of a clean slab, 2 runs (64 atoms): 28 to 134 s each on 16 vCPUs (AMD EPYC).", "search for sites and paths on the learned potential PET-OMat-S v1.0.0 (65 atoms): 108 s on 8 vCPUs (AMD EPYC).", "RPBE single points that steer the search in the DFT code, 2 runs (65 atoms): 226 to 227 s each on 16 vCPUs (AMD EPYC).", "search for sites and paths on the learned potential PET-OMat-S v1.0.0, corrected to the DFT points so far, 3 runs (65 atoms): 72 to 196 s each on 8 vCPUs (AMD EPYC).", "RPBE points that settle a minimum, and its search for lower states, in the DFT code, 2 runs (65 atoms): 339 to 1,177 s each on 16 vCPUs (Intel Xeon).", "RPBE points that settle a saddle, and its search for lower states, in the DFT code (65 atoms): 649 s on 16 vCPUs (Intel Xeon).", "RPBE single point of a clean slab, with the search for lower states, in the DFT code (64 atoms): 142 s on 16 vCPUs (AMD EPYC).", "RPBE states of a free atom in the DFT code (1 atoms): 10 s on 8 vCPUs (AMD EPYC).", "RPBE single points for the adatom's vibrations in the DFT code, 2 runs (65 atoms): 277 to 301 s each on 16 vCPUs (AMD EPYC).", "r²SCAN+rVV10 single point of a clean slab, with the search for lower states, in the DFT code (64 atoms): 250 s on 16 vCPUs (AMD EPYC).", "r²SCAN+rVV10 states of a free atom in the DFT code (1 atoms): 32 s on 8 vCPUs (AMD EPYC).", "r²SCAN+rVV10 points that settle a minimum, and its search for lower states, in the DFT code, 2 runs (65 atoms): 735 to 1,410 s each on 16 vCPUs (AMD EPYC, Intel Xeon).", "r²SCAN+rVV10 points that settle a saddle, and its search for lower states, in the DFT code (65 atoms): 730 s on 16 vCPUs (AMD EPYC)."]}